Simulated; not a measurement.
{"formula": "C10H15NO2", "space_group": "P-1", "property": "Bader charges", "method": {"name": "r²SCAN+rVV10, with Bader's analysis of the density", "program": "our DFT code", "known_error": "In our tests on over 100 crystals, our DFT code's and VASP's mean charges of an element differed by 0.01 e in the median, and by about 0.3 e at most, in perchlorates, where our DFT code's match a calculation with all the electrons."}, "notes": ["Sites are numbered by element in the order of the structure's list, and are given only where an element's atoms differ by 0.05 e or more.", "A Bader charge is not an oxidation state: in a salt it's usually smaller, and in an alloy it also counts how the atoms share the space.", "Our own script averages the atoms' charges, and gives any maximum of the density on a bond between two like atoms of a non-metal or metalloid to those atoms.", "The remaining notes are on the crystal's structure and ground state.", "In a crystal of molecules, the gap in r²SCAN+rVV10 was typically 35 to 45% narrower than by G₀W₀ in our tests."], "structure": {"cell": {"a": 6.839, "b": 8.54, "c": 8.847, "alpha": 70.29, "beta": 72.46, "gamma": 80.49}, "sites": [["C", "2i", 0.0197, 0.2424, 0.1299], ["C", "2i", 0.0437, 0.9066, 0.7161], ["C", "2i", 0.072, 0.7535, 0.0048], ["C", "2i", 0.2628, 0.8265, 0.973], ["C", "2i", 0.2767, 0.6496, 0.2543], ["C", "2i", 0.2745, 0.9229, 0.6667], ["C", "2i", 0.3186, 0.6796, 0.4007], ["C", "2i", 0.3387, 0.9528, 0.8053], ["C", "2i", 0.3495, 0.4733, 0.2466], ["C", "2i", 0.3627, 0.7781, 0.0924], ["H", "2i", -0.0045, 0.8915, 0.615], ["H", "2i", 0.0331, 0.6419, 0.8369], ["H", "2i", 0.0363, 0.9788, 0.2596], ["H", "2i", 0.1865, 0.2427, 0.0816], ["H", "2i", 0.2433, 0.5903, 0.5174], ["H", "2i", 0.2631, 0.806, 0.404], ["H", "2i", 0.2772, 0.3826, 0.364], ["H", "2i", 0.2756, 0.0775, 0.8127], ["H", "2i", 0.3134, 0.4517, 0.1435], ["H", "2i", 0.3181, 0.0265, 0.5524], ["H", "2i", 0.3568, 0.8095, 0.6408], ["H", "2i", 0.4842, 0.6648, 0.3862], ["H", "2i", 0.5058, 0.9536, 0.7761], ["H", "2i", 0.5081, 0.8257, 0.0744], ["H", "2i", 0.5161, 0.4575, 0.2263], ["O", "2i", 0.0512, 0.6708, 0.2912], ["O", "2i", 0.1925, 0.3913, 0.7944], ["N", "2i", 0.0253, 0.326, 0.8419]], "relaxed_in": "r²SCAN+rVV10", "starting_structure": "a measured one from the Crystallography Open Database"}, "values": {"mean_charges_e": {"C": 0.09, "H": 0.03, "O": -0.63, "N": -0.1}, "charges_of_unlike_sites_e": {"C1": 0.03, "C2": 0.02, "C3": 0.48, "C4": -0.02, "C5": 0.45, "C6": 0.03, "C7": -0.03, "C8": 0.03, "C9": -0.04, "C10": -0.05, "H1": 0.0, "H2": 0.06, "H3": 0.02, "H4": 0.04, "H5": 0.07, "H6": 0.01, "H7": 0.03, "H8": 0.03, "H9": 0.02, "H10": 0.0, "H11": 0.0, "H12": 0.06, "H13": 0.01, "H14": 0.06, "H15": 0.05, "O1": -0.68, "O2": -0.57}, "mean_basin_volumes_Å3": {"C": 8.9, "H": 6.8, "O": 14.8, "N": 7.9}}, "ground_state": {"method": "r²SCAN+rVV10", "program": "our DFT code", "energy_above_hull_meV_per_atom": 249, "magnetic_order": "none"}, "run_times": {"this_property": ["Our DFT code, r²SCAN+rVV10 single point with Bader charges (56 atoms, 96 k-points): 32 s on 16 vCPUs (Intel Xeon)."]}}